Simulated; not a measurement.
{"series": "Al(CH3CH(CH2)CH3)(iPr-amd)* → Al(CH3CH(CH2)CH3)* + iPr-amd* (CH3CH(CH2)CH3 is isobutyl, C4H9) (iPr-amd is N,N'-diisopropylacetamidinate, C8H17N2), on the clean faces of conductors", "what_changes": "the face", "about": "These values are gathered from the members' own records, and the series may have further members that aren't given here. A pair of members is compared in the methods that have both. The methods disagree on it if two put it in opposite orders, each by more than any stated margin, and it's otherwise too close to tell if one is within that margin. Signs are counted likewise. A percentage is null where the mean size is within the margin. Agreement between methods doesn't show that they're right.", "quantities": [{"quantity": "the reaction's energy, in eV", "methods_and_checks": ["Plane-wave PAW DFT. rev-vdW-DF2 made the structures and vibrations, from starts that learned potentials proposed, and r²SCAN+rVV10, optB88-vdW and RPBE are single points on those structures. optB88-vdW is close kin to rev-vdW-DF2, so their agreement shows little, and RPBE has no dispersion, so it binds large fragments too weakly. A star marks what is adsorbed. Each fragment is alone in its cell on a clean face, where a film that grows is crowded and rough. Energies are electronic, with no zero-point energy unless they say so. Against 9 binding energies of H, O and small molecules on Ru, Rh and Ir, derived from measurements, the mean absolute error was 0.33 eV (29% of the mean size) in rev-vdW-DF2, 0.49 (43%) in r²SCAN+rVV10, 0.33 (29%) in optB88-vdW and 0.29 (25%) in RPBE. In rev-vdW-DF2, all of them were too strong. RPBE's error is mostly that of NH₃ and two alkanes, which it binds too weakly or not at all. In rev-vdW-DF2, 7 differences between them of over 0.2 eV (0.61 on average) were 25% off, and 100% had the right sign. So rev-vdW-DF2 missed our pass mark (0.2 eV and 25%, with differences under 50% off and 85% right in sign). Trends between faces are barely tested. No measured case had a halogen, a precursor or a large ligand, or was on Mo or a compound. In all 26 whole reactions that were checked against tabulated enthalpies (of metal halides, carbonyls and RuO₄), all four methods put the way from the gaseous precursor to the film too far uphill, by a mean 1.6 to 1.9 eV a molecule (47% to 57% of the mean size). Their spread doesn't show this error, and how it's shared among the steps is unknown."], "members": [{"member": "CoAl(110)", "rev-vdW-DF2": 0.0, "r²SCAN+rVV10": -0.15, "optB88-vdW": 0.18, "RPBE": 0.28}, {"member": "NiAl(100)", "rev-vdW-DF2": -0.46, "r²SCAN+rVV10": -0.43, "optB88-vdW": -0.4, "RPBE": -1.26}, {"member": "NiAl(110)", "rev-vdW-DF2": 0.46, "r²SCAN+rVV10": 0.43, "optB88-vdW": 0.53, "RPBE": 0.32}, {"member": "Ni₂Al₃(10-11)", "rev-vdW-DF2": -0.12, "r²SCAN+rVV10": -0.13, "optB88-vdW": -0.06, "RPBE": -0.84}, {"member": "η₂-CuAl(001)", "rev-vdW-DF2": 0.39, "r²SCAN+rVV10": 0.57, "optB88-vdW": 0.42, "RPBE": -0.39}, {"member": "θ-CuAl₂(001)", "rev-vdW-DF2": 0.18, "r²SCAN+rVV10": 0.04, "optB88-vdW": 0.32, "RPBE": -0.58}, {"member": "θ-CuAl₂(101)", "rev-vdW-DF2": 0.41, "r²SCAN+rVV10": 0.43, "optB88-vdW": 0.53, "RPBE": 0.2}], "agreement": {"margin": 0.05, "all methods but RPBE": {"on_each_member's_sign": {"agree": 5, "disagree": 1, "too_close_to_tell": 1}, "on_each_pair's_order": {"agree": 17, "disagree": 2, "too_close_to_tell": 2}}, "all methods": {"on_each_member's_sign": {"agree": 4, "disagree": 3}, "on_each_pair's_order": {"agree": 13, "disagree": 5, "too_close_to_tell": 3}}, "r²SCAN+rVV10 against rev-vdW-DF2": {"on_each_member's_sign": {"agree": 5, "disagree": 0, "too_close_to_tell": 2}, "on_each_pair's_order": {"agree": 17, "disagree": 1, "too_close_to_tell": 3}, "mean_difference": -0.0143, "mean_absolute_difference_as_percent_of_the_mean_size": 27.7, "mean_absolute_difference_in_changes_between_members_as_percent_of_their_mean_size": 32.8}, "optB88-vdW against rev-vdW-DF2": {"on_each_member's_sign": {"agree": 6, "disagree": 0, "too_close_to_tell": 1}, "on_each_pair's_order": {"agree": 19, "disagree": 0, "too_close_to_tell": 2}, "mean_difference": 0.0943, "mean_absolute_difference_as_percent_of_the_mean_size": 32.7, "mean_absolute_difference_in_changes_between_members_as_percent_of_their_mean_size": 15.9}, "RPBE against rev-vdW-DF2": {"on_each_member's_sign": {"agree": 4, "disagree": 2, "too_close_to_tell": 1}, "on_each_pair's_order": {"agree": 15, "disagree": 3, "too_close_to_tell": 3}, "mean_difference": -0.447, "mean_absolute_difference_as_percent_of_the_mean_size": 182.7, "mean_absolute_difference_in_changes_between_members_as_percent_of_their_mean_size": 120.4}}}, {"quantity": "the barrier, as the rise from the reactants to the highest of them, the top and the products, in eV", "methods_and_checks": ["Plane-wave PAW DFT. rev-vdW-DF2 made the structures and vibrations, from starts that learned potentials proposed, and r²SCAN+rVV10, optB88-vdW and RPBE are single points on those structures. optB88-vdW is close kin to rev-vdW-DF2, so their agreement shows little, and RPBE has no dispersion, so it binds large fragments too weakly. A star marks what is adsorbed. Each fragment is alone in its cell on a clean face, where a film that grows is crowded and rough. Energies are electronic, with no zero-point energy unless they say so. Against 15 barriers of small molecules on Ru, Rh, Ir and NiAl, derived from measurements (three are those of functionals that match molecular beams, one of them RPBE), the mean absolute error was 0.41 eV (46% of the mean size) in rev-vdW-DF2, 0.50 (55%) in r²SCAN+rVV10, 0.35 (39%) in optB88-vdW and 0.16 (18%) in RPBE. On average rev-vdW-DF2 put the 7 from the gas 0.56 eV (77%) too low, the 5 splittings on the surface 0.29 eV (31%) too low and the 3 recombinations 0.28 eV (22%) too high. In rev-vdW-DF2, 29 differences between them of over 0.2 eV (0.87 on average) were 58% off, and 86% had the right sign. So rev-vdW-DF2 missed our pass mark (0.2 eV and 25%, with differences under 50% off and 85% right in sign). RPBE met it. Trends between faces are barely tested. No measured case had a halogen, a precursor or a large ligand, or was on Mo or a silicide. In all 26 whole reactions that were checked against tabulated enthalpies (of metal halides, carbonyls and RuO₄), all four methods put the way from the gaseous precursor to the film too far uphill, by a mean 1.6 to 1.9 eV a molecule (47% to 57% of the mean size). Their spread doesn't show this error, and how it's shared among the steps is unknown."], "members": [{"member": "CoAl(110)", "rev-vdW-DF2": 0.55, "r²SCAN+rVV10": 0.51, "optB88-vdW": 0.63, "RPBE": 0.77}, {"member": "NiAl(100)", "rev-vdW-DF2": 0.94, "optB88-vdW": 0.98, "RPBE": 0.79}, {"member": "NiAl(110)", "note": "On a rigid slab the saddle has no imaginary mode, so its lowest one is left out of the rates.", "rev-vdW-DF2": 0.88, "r²SCAN+rVV10": 0.9, "optB88-vdW": 0.92, "RPBE": 0.86}, {"member": "Ni₂Al₃(10-11)", "r²SCAN+rVV10": 1.29, "optB88-vdW": 1.11, "RPBE": 0.7}, {"member": "η₂-CuAl(001)", "rev-vdW-DF2": 1.1, "r²SCAN+rVV10": 1.22, "optB88-vdW": 1.14, "RPBE": 0.68}, {"member": "θ-CuAl₂(001)", "note": "On a rigid slab the saddle has no imaginary mode, so its lowest one is left out of the rates.", "r²SCAN+rVV10": 1.04, "RPBE": 0.93}, {"member": "θ-CuAl₂(101)", "r²SCAN+rVV10": 1.3, "optB88-vdW": 1.13, "RPBE": 1.08}]}]}